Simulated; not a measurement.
{"formula": "KGd2CuMo4O16", "space_group": "C2/c", "property": "band gap", "method": {"name": "HSE06, without phonons or spin–orbit coupling", "program": "dft", "known_error": "In our tests on 25 oxides of early transition metals to which it gave 2 to 4 eV, HSE06 missed the measured gap, mostly an edge of absorption, by 0.4 eV on average, and was usually too wide."}, "notes": ["HSE06 with spin–orbit coupling isn't set up here for magnets.", "The remaining notes are on the crystal's structure and ground state.", "r²SCAN can choose the wrong magnetic order, or give one to a crystal that really has none."], "caution": "The crystal's structure or ground state is in some doubt; see the notes after the results.", "structure": {"cell": {"a": 5.269, "b": 12.674, "c": 19.434, "beta": 93.38}, "sites": [["K", "4e", 0, 0.0319, 0.25], ["Gd", "8f", 0.0006, 0.1467, 0.4674], ["Cu", "4e", 0, 0.3118, 0.25], ["Mo", "8f", 0.0105, 0.2558, 0.6484], ["Mo", "8f", 0.018, 0.4388, 0.0929], ["O", "8f", 0.1053, 0.41, 0.3277], ["O", "8f", 0.1261, 0.1372, 0.8283], ["O", "8f", 0.1584, 0.3327, 0.043], ["O", "8f", 0.1767, 0.2385, 0.5685], ["O", "8f", 0.2261, 0.4528, 0.6025], ["O", "8f", 0.2323, 0.2932, 0.715], ["O", "8f", 0.2432, 0.0197, 0.5385], ["O", "8f", 0.2441, 0.3473, 0.8671]], "relaxed_in": "r²SCAN", "starting_structure": "a measured one from the Crystallography Open Database"}, "values": {"band_gap_eV": 2.11, "gap_type": "direct", "valence_top_at": "Γ", "conduction_bottom_at": "Γ", "least_direct_gap_eV": 2.11, "band_gap_with_spin_orbit_eV": null}, "ground_state": {"method": "r²SCAN", "program": "dft", "energy_above_hull_meV_per_atom": 0, "band_gap_eV": 1.17, "magnetic_order": "antiferromagnetic", "kind_of_order_is_decided_in_this_method": false}, "notes_on_the_results": {"notes": ["The remaining notes are on the crystal's structure and ground state.", "The magnetic order is undecided, since the lowest states are too close to rank with confidence."]}, "run_times": {"this_property": ["HSE06 single point with band energies (48 atoms, 12 k-points, bands at 4 k-points, spin-polarised): 2.2 min on 32 vCPUs (AMD EPYC)."]}}